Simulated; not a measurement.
{"formula": "Mg2GaVN4", "space_group": "Pmn2_1", "property": "relaxed structure and formation energy", "method": {"name": "r²SCAN", "program": "dft", "known_error": "On compounds other than oxides and halides in our tests, it missed measured formation enthalpies by 0.06 eV per atom and volumes by 1.6% on average. Its competing phases and elements may have used any of our builds. Put on one zero, their energies agreed within 0.13 meV per atom in nine of ten, but about one magnetic run in fifty ended in another state."}, "notes": ["A learned potential took the relaxation's first steps, and DFT finished it. No distortion of lower symmetry was looked for, except any that an order of spins or orbitals brings, so the crystal may be unstable against one.", "The hull is built from a list of measured and predicted phases of these elements, in the same method. Most of those were relaxed by a learned potential and then loosely by DFT, which in a few left the potential's cell as it was.", "In our tests the cohesive energies of 22 transition metals missed by 0.4 eV per atom on average, and a compound carries its elements' errors in proportion.", "A label such as N1 counts that element's sites, in the structure's order.", "The formation energy is relative to hcp Mg, α-Ga, bcc V and N₂ molecules.", "Our list of phases has no other structure of this formula, so none was compared.", "The gap in r²SCAN is typically 20 to 30% too narrow, by our tests."], "structure": {"cell": {"a": 6.43, "b": 5.715, "c": 5.151}, "sites": [["Mg", "4b", 0.2495, 0.1711, 0], ["Ga", "2a", 0, 0.3408, 0.4946], ["V", "2a", 0, 0.6642, 0.9921], ["N", "2a", 0, 0.3711, 0.1166], ["N", "2a", 0, 0.6503, 0.6464], ["N", "4b", 0.2395, 0.8167, 0.0913]], "relaxed_in": "r²SCAN", "before_relaxation": {"source": "a calculated one from the Alexandria database", "space_group": "Pmn2_1", "cell": {"a": 6.489, "b": 5.759, "c": 5.209}, "sites": [["Mg", "4b", 0.2496, 0.1717, 0], ["Ga", "2a", 0, 0.3404, 0.4952], ["V", "2a", 0, 0.6648, 0.993], ["N", "2a", 0, 0.3712, 0.1177], ["N", "2a", 0, 0.6502, 0.6476], ["N", "4b", 0.2394, 0.8174, 0.0924]]}}, "values": {"formation_energy_eV_per_atom": -1.003, "energy_above_hull_meV_per_atom": 31, "cohesive_energy_eV_per_atom": 4.76, "band_gap_eV": 2.69, "gap_is_direct": false, "least_direct_gap_eV": 2.74, "density_g_per_cm3": 3.95, "volume_Å3_per_atom": 11.83, "magnetic_order": "none", "dimensions_of_bonding": 3, "is_polar": true, "nearest_neighbours_Å": {"V–N": 1.78, "Ga–N": 1.93, "Mg–N": 2.05}, "neighbours": {"Mg": "4 N at 2.05 to 2.11 Å [MgN₄ tetrahedron, angles 103 to 117°]", "Ga": "4 N (1 at 1.93, 1 at 1.95 and 2 at 1.97 Å) [GaN₄ tetrahedron, angles 107 to 117°]", "V": "4 N (1 at 1.78, 1 at 1.79 and 2 at 1.84 Å) [VN₄ tetrahedron, angles 107 to 113°]", "N1": "1 V at 1.79 Å, 1 Ga at 1.95 Å and 2 Mg at 2.06 Å", "N2": "1 V at 1.78 Å, 1 Ga at 1.93 Å and 2 Mg at 2.05 Å", "N3": "1 V at 1.84 Å, 1 Ga at 1.97 Å and 2 Mg at 2.08 and 2.11 Å"}, "shortest_distances_of_other_pairs_Å": {"Mg–V": 3.15, "Ga–V": 3.16, "Mg–Ga": 3.16, "Mg–Mg": 3.21}, "lowest_mixture_of_other_formulas": [{"formula": "Mg2VN3", "space_group": "Cmc2_1", "share_of_atoms": 0.75, "formation_energy_eV_per_atom": -1.161, "structure_is_from": "the Materials Project"}, {"formula": "GaN", "space_group": "P6_3mc", "share_of_atoms": 0.25, "formation_energy_eV_per_atom": -0.653, "structure_is_from": "the Materials Project"}], "energy_above_that_mixture_meV_per_atom": 31}, "notes_on_the_results": {"notes": ["Through its 4 N, Mg shares corners with 4 Mg (Mg–N–Mg 101 to 104°), 4 Ga and 4 V. Through its 4 N, Ga shares corners with 8 Mg and 4 V. Through its 4 N, V shares corners with 8 Mg and 4 Ga.", "No moments survive from a start with parallel spins.", "The band gap is indirect, from a point near k = (0, 0, 0.35) to the zone-boundary point k = (0, 0.5, 0). The least direct gap lies at a point near k = (0, 0.04, 0.44). Here k is in the reciprocal axes of the conventional cell."]}, "run_times": {"relaxation_and_ground_state": ["The learned potential PET-OMat, first guess at the structure, which DFT may not use (16 atoms): 10 s on 4 vCPUs (AMD EPYC).", "r²SCAN single point, 2 runs (16 atoms): 17 s (48 k-points, spin-polarised) and 21 s (200 k-points) on 4 vCPUs (AMD EPYC).", "r²SCAN relaxation (16 atoms, 48 k-points, 5 steps): 20 s on 4 vCPUs (AMD EPYC).", "r²SCAN single point with band energies, 3 runs (16 atoms, 48 k-points): from 8 s (bands at 10 k-points) to 26 s (bands at 65 k-points) on 4 vCPUs (AMD EPYC), summing to 52 s.", "Together these used 8.0 vCPU-minutes."]}}